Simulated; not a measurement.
{"formula": "AgMg2GaSe4", "space_group": "I-42m", "property": "surface energy and band edges", "of": {"face": "(0 0 1)", "termination": "half a plane of Mg, with 2 Se at 1.43 Å beneath it as cut"}, "method": {"name": "r²SCAN+rVV10 on a slab, with HSE06 for the band edges that are marked so", "program": "dft", "known_error": "In our tests on ten faces, ionisation energies were on average 0.4 eV off in HSE06 and 0.8 in r²SCAN, and up to 1.1 and 1.7 too low (MgO), and seven faces' affinities 0.3 and 0.4 eV off on average, and up to 0.9 and 1.2; the surface energy is untested."}, "notes": ["The band edges are the crystal's own, and leave out the face's states in the gap.", "The cut leaves half of one plane on each side, and a face that ends in a whole plane can have very different values.", "The cut breaks 11.2 Mg–Se (2.56 Å) bonds per nm², for the two new faces together.", "The slab is bare and stoichiometric. A learned potential (PET-OMat) chose its cut and starting positions, from which r²SCAN+rVV10 relaxed it, with its middle held. A reconstruction may have been missed.", "The remaining notes are on the crystal's structure and ground state.", "r²SCAN+rVV10 puts Cu's and Ag's filled d levels too high, so such a compound's gap is typically 0.6 to 1.1 eV too narrow, and can close."], "caution": "Some of these results are doubtful; see the notes after them.", "values": {"surface_energy_J_per_m2": 0.73, "ionisation_energy_eV": 7.01, "electron_affinity_eV": 5.02, "ionisation_energy_hse06_eV": 7.41, "electron_affinity_hse06_eV": 4.88, "gap_at_face_eV": 1.47, "filled_surface_states_above_valence_top_eV": 0.52, "tensile_surface_stress_averaged_over_directions_N_per_m": -0.3, "outer_atoms_move_out_from_slab_middle_A": {"Mg": -2.17}}, "structure": {"cell": {"a": 5.987, "c": 11.27}, "sites": [["Ag", "2a", 0, 0, 0], ["Mg", "4d", 0, 0.5, 0.25], ["Ga", "2b", 0, 0, 0.5], ["Se", "8i", 0.2324, 0.2324, 0.3769]], "relaxed_in": "r²SCAN+rVV10", "starting_structure": "a calculated one, made by putting other elements into a structure from the Materials Project or the Crystallography Open Database and relaxing it with the learned potential PET-OMat", "slab": {"atoms": 32, "thickness_A": 22.5, "surface_cell": {"a": 5.99, "b": 5.99, "gamma": 90.0}}}, "ground_state": {"method": "r²SCAN+rVV10", "program": "dft", "energy_above_hull_meV_per_atom": 17, "magnetic_order": "none"}, "notes_on_the_results": {"notes": ["Relaxing moves Mg atoms by up to 2.2 Å, so the values are of a face that has rearranged, and may no longer end as it was cut."]}, "run_times": {"this_property": ["The learned potential PET-OMat, first guess at the structure, which DFT may not use (8 atoms): 8 s on 4 vCPUs (Intel Xeon).", "The learned potential PET-OMat, screening and relaxations of candidate slabs, 3 runs (at most 128 atoms): from 51 s (1 face) to 3.5 min (13 faces) on 16 vCPUs, summing to 5.9 min.", "r²SCAN+rVV10 single point, 6 runs (cell with vacuum): from 21 s (32 atoms, 16 k-points) to 67 s (64 atoms, 8 k-points) on 16 vCPUs (AMD EPYC), summing to 3.5 min.", "r²SCAN+rVV10 single point, 7 runs: from 11 s (8 atoms, 54 k-points) to 55 s (24 atoms, 16 k-points, cell with vacuum) on 4 vCPUs (AMD EPYC), summing to 3.6 min.", "r²SCAN+rVV10 relaxation in a fixed cell, 6 runs (cell with vacuum): from 20 s (24 atoms, 9 k-points, 6 steps) to 85 s (64 atoms, 6 k-points, 5 steps) on 16 vCPUs (AMD EPYC), summing to 4.3 min.", "r²SCAN+rVV10 single point with band energies, 3 runs (cell with vacuum): from 50 s (40 atoms, 9 k-points, bands at 13 k-points) to 2.9 min (64 atoms, 8 k-points, bands at 18 k-points) on 16 vCPUs (AMD EPYC), summing to 4.5 min.", "r²SCAN+rVV10 single point with band energies, 2 runs (8 atoms, bands at 1 k-point): 8 s (32 k-points) and 10 s (75 k-points) on 4 vCPUs (AMD EPYC).", "HSE06 single point with band energies (8 atoms, 75 k-points, bands at 1 k-point): 67 s on 16 vCPUs (AMD EPYC).", "HSE06 single point, 2 runs (24 atoms, cell with vacuum): 4.3 min (4 k-points) and 6.0 min (9 k-points) on 16 vCPUs (AMD EPYC).", "HSE06 single point (48 atoms, 3 k-points, cell with vacuum): 14 min on 32 vCPUs (AMD EPYC).", "Together these used 15 vCPU-hours.", "These runs were for 3 cuts of its faces together."]}}